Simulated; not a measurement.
{"formula": "Cs3Au2", "space_group": "Pnma", "property": "electric field gradients and quadrupole couplings", "method": {"name": "r²SCAN", "program": "dft", "known_error": "These runs use's own PAW data, which differ from the ground state's."}, "notes": ["The gradients are for atoms at rest. Vzz is the tensor's principal value of largest size. A coupling is the size of eQVzz/h, for the isotope's tabulated quadrupole moment Q (Stone, IAEA, INDC(NDS)-0833, 2021). A site's number counts its element's sites in the structure's order.", "Spin–orbit coupling is left out, which can move the gradients at and beside Au. In our tests it moved some heavy elements' by next to nothing, and Bi's in Bi₂Se₃ by over half."], "caution": "Some of these results are doubtful; see the notes after them.", "values": {"sites": {"Cs1": {"Vzz_1e21_V_per_m2": 3.86, "asymmetry": 0.31, "isotope": "133Cs", "quadrupole_coupling_size_MHz": 0.32, "highest_NQR_line_MHz": 0.068}, "Cs2": {"Vzz_1e21_V_per_m2": 3.37, "asymmetry": 0.9, "isotope": "133Cs", "quadrupole_coupling_size_MHz": 0.28, "highest_NQR_line_MHz": 0.055}, "Cs3": {"Vzz_1e21_V_per_m2": 4.22, "asymmetry": 0.01, "isotope": "133Cs", "quadrupole_coupling_size_MHz": 0.35, "highest_NQR_line_MHz": 0.075}, "Au1": {"Vzz_1e21_V_per_m2": -4.84, "asymmetry": 0.2, "Vzz_axis": "at 57° to its shortest bond (to Cs)", "isotope": "197Au", "quadrupole_coupling_size_MHz": 64.0, "highest_NQR_line_MHz": 32.2}, "Au2": {"Vzz_1e21_V_per_m2": 3.34, "asymmetry": 0.09, "Vzz_axis": "along c", "isotope": "197Au", "quadrupole_coupling_size_MHz": 44.2, "highest_NQR_line_MHz": 22.1}}}, "structure": {"cell": {"a": 14.074, "b": 5.015, "c": 13.757}, "sites": [["Cs", "4c", 0.0431, 0.25, 0.1262], ["Cs", "4c", 0.2312, 0.25, 0.8001], ["Cs", "4c", 0.3828, 0.25, 0.0492], ["Au", "4c", 0.3086, 0.25, 0.5006], ["Au", "4c", 0.4945, 0.25, 0.8117]], "relaxed_in": "r²SCAN", "starting_structure": "a calculated one from the Alexandria database"}, "ground_state": {"method": "r²SCAN", "program": "dft", "energy_above_hull_meV_per_atom": 28, "magnetic_order": "none"}, "notes_on_the_results": {"notes": ["At Au2, a coarser mesh of k-points changes the gradient by 6%.", "By Löwdin's projections in the DFT code, Au1's d orbitals hold 9.82 electrons, and dxy + dx²−y² − (dxz + dyz)/2 − dz² is 0.00, with z along the axis of Vzz; Au2's d orbitals hold 9.81 electrons, and dxy + dx²−y² − (dxz + dyz)/2 − dz² is +0.01, with z along the axis of Vzz. These counts move charge from anions to cations, so they compare only between sites with like neighbours, and to about 0.03 electron. A positive imbalance makes Vzz more positive, but uneven p orbitals, which aren't counted, often outweigh it.", "The gradient at Au1 and Au2 is less sure than the known error says. Those of linear gold(I) were 11 to 38% too small, and those of square-planar gold(III) up to 1.9 mm/s off, most of all where the measured one is near zero.", "At Cs1, Cs2 and Cs3, a coarser mesh of k-points may change the gradient by up to a quarter, or by 0.04 × 10²¹ V/m² where it is small.", "Where the asymmetry is near 1, Vzz's sign and axis say little."]}, "run_times": {"this_property": ["r²SCAN single point with electric field gradients (20 atoms, 224 k-points): 50 s on 16 vCPUs (Intel Xeon).", "r²SCAN single point with electric field gradients on a coarser k-mesh as a check (20 atoms, 90 k-points): 77 s on 4 vCPUs (Intel Xeon).", "r²SCAN single point (20 atoms, 90 k-points): 55 s on 16 vCPUs (Intel Xeon).", "Together these used 33 vCPU-minutes."]}}